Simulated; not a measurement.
{"formula": "(Br5)(AsF6)", "space_group": "C2/c", "property": "refractive index and optical absorption", "method": {"name": "r²SCAN+rVV10 by independent particles, moved to HSE06's gap, without excitons, local fields, phonons or spin–orbit coupling", "program": "dft", "known_error": "In our tests on three crystals of molecules or rare-gas atoms the refractive index was 6 to 9% too high, partly because their relaxed cells are denser than the measured ones."}, "notes": ["The onsets rest on HSE06's gap, which is too narrow in such crystals, and leave out excitons, which lower a real edge and so take back much of that error, or reverse it. In our two tests, that gap lay 0.3 and 0.4 eV above the measured edge of absorption.", "Coordinates of k are in the reciprocal axes of the conventional cell."], "caution": "The crystal's structure or ground state is in some doubt; see the notes after the results.", "values": {"refractive_index_at_long_wavelengths": 1.8, "electronic_permittivity": 3.23, "refractive_index_at_589_nm": 1.9, "refractive_index_at_589_nm_by_polarisation": {"at 45° from c": 1.48, "along b": 1.99, "at 34° from a": 2.18}, "birefringence_at_long_wavelengths": 0.553, "birefringence_at_589_nm": 0.697, "abbe_number": null, "onset_of_direct_absorption_at_1_per_μm_eV": 3.0, "onset_above_band_gap_eV": 0.32, "onset_of_direct_absorption_at_10_per_μm_eV": 3.42, "direct_absorption_at_589_nm_per_μm": 0, "efficiency_of_an_ideal_solar_cell_0.5_μm_thick_by_direct_absorption_percent": 4.7}, "structure": {"cell": {"a": 12.84, "b": 8.815, "c": 10.636, "beta": 100.87}, "sites": [["As", "4e", 0, 0.3588, 0.25], ["Br", "4a", 0, 0, 0], ["Br", "8f", 0.0756, 0.2418, 0.924], ["Br", "8f", 0.1981, 0.1511, 0.8122], ["F", "8f", 0.0376, 0.3625, 0.4174], ["F", "8f", 0.0939, 0.2206, 0.2416], ["F", "8f", 0.0947, 0.502, 0.7403]], "relaxed_in": "r²SCAN+rVV10", "starting_structure": "a calculated one from the Open Quantum Materials Database"}, "ground_state": {"method": "r²SCAN+rVV10", "program": "dft", "energy_above_hull_meV_per_atom": 30, "magnetic_order": "none"}, "notes_on_the_results": {"notes": ["Every transition is moved up by 0.94 eV, which makes the least direct gap 2.72 eV, as in HSE06. The band gap in HSE06 is 2.68 eV, and without phonons nothing is absorbed between the two.", "The transition across r²SCAN+rVV10's least direct gap, at a point near k = (1, 0.2, 0), is forbidden or nearly so: its Kane energy 2|p|²/m is under 0.01 eV. The first transition at that point whose mean Kane energy is 1 eV or more lies 2.79 eV higher.", "Some polarisation reaches 1 per μm at 2.95 eV, and at 3.68 eV all of them do, a spread of 0.74 eV. The first polarisation lies along b and the last at 47° from c, 90° apart. In between, the strongest absorption falls back to 0.75 per μm, at 3.32 eV.", "Up to 10 eV, the mean ε₂, smoothed by 0.1 eV, has 7 peaks, of which the lowest in energy and the most prominent are 7.6 at 3.6 eV, 3.4 at 4.1 eV, 3.6 at 5.6 eV and 2.3 at 8.9 eV.", "The mean index rises by 0.1151 from 656 to 486 nm, for an Abbe number of 7.9, which doesn't count, since the crystal absorbs at or near those wavelengths.", "Sunlight (AM1.5G) offers 4.2 mA/cm² above the band gap of 2.68 eV, of which a film 500 nm thick on a mirror, with no reflection at its front, absorbs 2.1. With only the radiative loss of a perfect absorber with that gap, a film's efficiency would be 4.7%.", "The remaining notes are on the crystal's structure and ground state.", "The crystal's relaxation moved far from the starting structure.", "The crystal lies 30 meV per atom above another structure of this formula, one built by analogy with a form of AsI₅F₆, in space group C2/c too but with its atoms arranged differently.", "In our tests on crystals of molecules, so narrow a gap in r²SCAN+rVV10 was typically 25 to 40% narrower than HSE06's, which may itself be too narrow."]}, "run_times": {"this_property": ["HSE06 single point with band energies (24 atoms, 18 k-points, bands at 5 k-points): 28 s on 32 vCPUs (AMD EPYC).", "r²SCAN+rVV10 single point with independent-particle optics (24 atoms, 36 k-points, 200 bands, k·p interpolation between the k-points): 22 s on 16 vCPUs (AMD EPYC).", "r²SCAN+rVV10 single point with independent-particle optics (24 atoms, 36 k-points, 1 k-point for the optics, 42 empty bands): 21 s on 16 vCPUs (AMD EPYC).", "Together these used 26 vCPU-minutes."]}}